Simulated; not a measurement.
{"formula": "Sr2Ag6Ga3", "space_group": "R-3c", "property": "relaxed structure and formation energy", "method": {"name": "r²SCAN", "program": "dft", "known_error": "On alloys and other crystals with few anions or none in our tests, it missed measured formation enthalpies by 0.05 eV per atom and volumes by 1.5% on average. Its competing phases and elements may have used any of our builds. Put on one zero, their energies agreed within 0.13 meV per atom in nine of ten, but about one magnetic run in fifty ended in another state."}, "notes": ["A learned potential took the relaxation's first steps, and DFT finished it. No distortion of lower symmetry was looked for, except any that an order of spins or orbitals brings, so the crystal may be unstable against one.", "The hull is built from a list of measured and predicted phases of these elements, in the same method. Most of those were relaxed by a learned potential and then loosely by DFT, which in a few left the potential's cell as it was.", "In our tests the cohesive energies of 22 transition metals missed by 0.4 eV per atom on average, and a compound carries its elements' errors in proportion.", "The states at the Fermi level are averaged over about 0.1 eV.", "The formation energy is relative to fcc Sr (ferromagnetic in r²SCAN, unlike the real metal; the moments lower that metal by about 8 meV per Sr atom), fcc Ag and α-Ga.", "Our list of phases has no other structure of this formula, so none was compared."], "values": {"formation_energy_eV_per_atom": -0.28, "energy_above_hull_meV_per_atom": 15, "cohesive_energy_eV_per_atom": 2.95, "band_gap_eV": 0.0, "states_at_fermi_level_per_eV_per_atom": 0.27, "unenhanced_sommerfeld_coefficient_mJ_per_K2_per_mol_of_atoms": 0.63, "density_g_per_cm3": 7.4, "volume_Å3_per_atom": 21.05, "magnetic_order": "none", "dimensions_of_bonding": 3, "is_polar": false, "nearest_neighbours_Å": {"Ag–Ga": 2.65, "Sr–Ag": 3.29}, "neighbours": {"Sr": "12 Ag (6 at 3.29, 3 at 3.38 and 3 at 3.67 Å), 6 Ga (3 at 3.59 and 3 at 3.93 Å) and 1 Sr at 4.06 Å", "Ag": "3 Ga (1 at 2.65, 1 at 2.66 and 1 at 2.82 Å), 4 Ag (2 at 2.89, 1 at 2.98 and 1 at 3.11 Å) and 4 Sr (2 at 3.29, 1 at 3.38 and 1 at 3.67 Å)", "Ga": "6 Ag (2 at 2.65, 2 at 2.66 and 2 at 2.82 Å), 2 Ga at 2.78 Å and 2 Sr at 3.59 Å"}, "lowest_mixture_of_other_formulas": [{"formula": "SrGa2", "space_group": "P6/mmm", "share_of_atoms": 0.409, "formation_energy_eV_per_atom": -0.602, "structure_is_from": "the Materials Project"}, {"formula": "Ag", "share_of_atoms": 0.318}, {"formula": "SrAg5", "space_group": "P6/mmm", "share_of_atoms": 0.273, "formation_energy_eV_per_atom": -0.181, "structure_is_from": "the Materials Project"}], "energy_above_that_mixture_meV_per_atom": 15}, "structure": {"cell": {"a": 8.453, "c": 22.459}, "sites": [["Sr", "12c", 0, 0, 0.0904], ["Ag", "36f", 0.0177, 0.3727, 0.3477], ["Ga", "18e", 0.1897, 0, 0.25]], "relaxed_in": "r²SCAN", "before_relaxation": {"source": "a guess, made by putting other elements into another crystal's structure, and relaxing or resizing it with learned potentials", "space_group": "R-3c", "cell": {"a": 8.502, "c": 22.137}, "sites": [["Sr", "12c", 0, 0, 0.0918], ["Ag", "36f", 0.0154, 0.3707, 0.3476], ["Ga", "18e", 0.186, 0, 0.25]]}}, "notes_on_the_results": {"notes": ["The relaxed crystal is itself among the listed phases, one built by analogy with a form of Sr₂Au₆Ga₃.", "No lower state came from starting with parallel spins."]}, "run_times": {"relaxation_and_ground_state": ["The learned potential PET-MAD, first guess at the structure, which DFT may not use (22 atoms): 15 s on 4 vCPUs (Intel Xeon).", "r²SCAN single point, 2 runs (22 atoms): 13 s (3×3×3 k-mesh, spin-polarised) and 30 s (108 k-points, light settings) on 4 vCPUs.", "r²SCAN single point, 3 runs (22 atoms): from 12 s (6×6×6 k-mesh) to 20 s (108 k-points, spin-polarised, light settings) on 16 vCPUs (Intel Xeon), summing to 46 s.", "r²SCAN relaxation (22 atoms, 108 k-points, 6 steps): 43 s on 16 vCPUs (Intel Xeon).", "r²SCAN single point with band energies (22 atoms, 100 k-points, bands at 65 k-points): 23 s on 16 vCPUs (Intel Xeon).", "Together these used 34 vCPU-minutes."]}}